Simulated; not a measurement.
{"formula": "Ba4Sr5Ir", "space_group": "I4/mmm", "property": "Mössbauer parameters", "of": {"nucleus": "193Ir"}, "method": {"name": "r²SCAN", "program": "our DFT code", "known_error": "In our tests its isomer shifts missed 7 measured ones by 0.12 mm/s on average, of a range of 2.5, but none was in an alloy."}, "notes": ["The parameters are for atoms at rest. They are calculated with harder PAW data than usual. Velocities are for the γ ray of 73 keV. The splitting has the sign of eQVzz, for the ground level's tabulated quadrupole moment Q of +751 mb (Stone, IAEA, INDC(NDS)-0833, 2021).", "The isomer shift is against Ir metal, from the density at the nucleus by a straight line that is fitted to the measured shifts of 7 sites. So few sites make the known error itself unsure, and five of them are complex ions, which we calculated in salts of our own choice. We have compared this nucleus's splitting with measurement in only one oxide, where they agreed.", "Spin–orbit coupling is left out, which can move the gradients at and beside Ir. In our tests it moved some heavy elements' by next to nothing, and Bi's in Bi₂Se₃ by over half.", "In our repeats, our DFT code's and VASP's largest splittings of this nucleus differed by over a quarter in 8 of 34 crystals."], "caution": "The crystal's structure or ground state is in some doubt; see the notes after the results.", "structure": {"cell": {"a": 13.305, "c": 6.151}, "sites": [["Ba", "8i", 0.3309, 0, 0], ["Sr", "2a", 0, 0, 0], ["Sr", "8h", 0.3447, 0.3447, 0], ["Ir", "2b", 0, 0, 0.5]], "relaxed_in": "r²SCAN", "starting_structure": "a calculated one from the Alexandria database"}, "values": {"sites": {"Ir": {"isomer_shift_mm_per_s": 2.66}}}, "ground_state": {"method": "r²SCAN", "program": "our DFT code", "energy_above_hull_meV_per_atom": 36, "magnetic_order": "none"}, "notes_on_the_results": {"notes": ["By Löwdin's projections, Ir's d orbitals hold 8.37 electrons, and dxy + dx²−y² − (dxz + dyz)/2 − dz² is −0.01, with z along the axis of Vzz. These counts move charge from anions to cations, so they compare only between sites with like neighbours, and to about 0.03 electron. A positive imbalance makes Vzz more positive, but uneven p orbitals, which aren't counted, often outweigh it.", "The remaining notes are on the crystal's structure and ground state.", "No moments are counted, by the atomic spheres and the net moment, but the run that gives the ground state's energy is spin-polarised, which the real crystal may not be. Its spin density's absolute value adds up to 0.36 μB per atom. Other results here may be for a state without spin.", "In its magnetic order, a distortion strains the crystal by up to 0.3% and shifts atoms by up to 0.01 Å, which is averaged out in the structure that is given."]}, "run_times": {"this_property": ["Our DFT code, r²SCAN single point with electric field gradients, 2 runs (20 atoms, 800 eV cutoff): 2.7 min (100 k-points) and 5.0 min (192 k-points) on 16 vCPUs (AMD EPYC).", "Our DFT code, r²SCAN single point, 2 runs (20 atoms, 96 k-points, spin-polarised): 9.4 to 9.6 min each on 16 vCPUs (AMD EPYC).", "Together these used 7.2 vCPU-hours."]}}